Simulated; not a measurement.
{"formula": "Na4Sc3VO8", "space_group": "R-3m", "property": "Bader charges", "method": {"name": "r²SCAN+U (U = 1 eV on V), with Bader's analysis of the density", "program": "our DFT code", "known_error": "In our tests on over 100 crystals, our DFT code's and VASP's mean charges of an element differed by 0.01 e in the median, and by about 0.3 e at most, in perchlorates, where our DFT code's match a calculation with all the electrons."}, "notes": ["A Bader charge is not an oxidation state: in a salt it's usually smaller, and in an alloy it also counts how the atoms share the space.", "Our own script averages the atoms' charges, and gives any maximum of the density on a bond between two like atoms of a non-metal or metalloid to those atoms.", "The remaining notes are on the crystal's structure and ground state.", "In our tests on oxides, the gap in r²SCAN with a U missed measured ones by 0.5 eV on average, and was about as often too wide as too narrow.", "r²SCAN+U can choose the wrong magnetic order, or give one to a crystal that really has none."], "values": {"mean_charges_e": {"Na": 0.86, "Sc": 2.05, "V": 1.91, "O": -1.44}, "mean_basin_volumes_Å3": {"Na": 7.8, "Sc": 8.3, "V": 8.3, "O": 14.7}}, "structure": {"cell": {"a": 6.242, "c": 16.151}, "sites": [["Na", "3a", 0, 0, 0], ["Na", "9e", 0.5, 0, 0], ["Sc", "9d", 0.5, 0, 0.5], ["V", "3b", 0, 0, 0.5], ["O", "6c", 0, 0, 0.2348], ["O", "18h", 0.1634, 0.8366, 0.568]], "relaxed_in": "r²SCAN+U (U = 1 eV on V)", "starting_structure": "a calculated one from the Alexandria database"}, "ground_state": {"method": "r²SCAN+U", "program": "our DFT code", "energy_above_hull_meV_per_atom": 12, "magnetic_order": "antiferromagnetic"}, "run_times": {"this_property": ["Our DFT code, r²SCAN+U single point with Bader charges (32 atoms, 108 k-points, spin-polarised): 49 s on 16 vCPUs (Intel Xeon)."]}}